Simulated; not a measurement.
{"property": "core-level binding energies and their shifts (XPS)", "surface": "α-cristobalite SiO₂(101) with 4.9 single silanols per nm²", "species": "What this step leaves on the surface.", "step": "Ligand swap with a co-reactant, on α-cristobalite SiO₂(101) with 4.9 single silanols per nm²: first WCl₅ binds at O–H and loses Cl as HCl; and in this step BEt₃ swaps Et for the grafted group's Cl", "equation": "O–WCl₄* + BEt₃ → O–WEtCl₃* + BEt₂Cl", "notation": "A star marks what is bound to the surface. The atoms before a grafted atom count the surface's hydrogens that its ligands have taken, and it may be bonded to more. Et is ethyl.", "molecules": ["WCl₅, tungsten pentachloride", "BEt₃, triethylborane"], "structure_from": "r²SCAN+rVV10 in our DFT code relaxed it, after a search with a learned potential. In that functional the step's energy is -0.02 eV, where a negative one is downhill. That doesn't show that the step occurs, and the product may have lower forms.", "series": ["Core levels after a step on α-cristobalite SiO₂(101) with 4.9 single silanols per nm²: first MCl₅ binds at O–H and loses Cl as HCl; and in this step BEt₃ swaps Et for the grafted group's Cl, changing the central atom M", "Core levels after a step on α-cristobalite SiO₂(101) with 4.9 single silanols per nm²: first WCl₅ binds at O–H and loses Cl as HCl; and in this step a molecule swaps Et for the grafted group's Cl, changing the molecule"], "slab": "The slab was cut from the bulk crystal, with two sheets of tetrahedra. Its lowest layers are held at the bulk's places, and their cut bonds are capped with H. Its top was annealed with the learned potential PET-MAD-S 1.6, and r²SCAN+rVV10 then chose among several forms. Here its cell has 64 O, 32 Si, 20 H, W, 3 Cl and 2 C in all, on 1.63 nm², which makes 0.61 of the added species per nm².", "definition": "A binding energy is the energy that takes one electron out of that atom's core shell, with the other electrons relaxed and the nuclei held, as in the main line of an X-ray photoelectron spectrum (XPS). It counts from the clean face's vacuum level, with the substrate's own lines held where they are on the clean face, as spectra are aligned in practice. A measured spectrum counts from the sample's Fermi level, and so lies several eV lower, so it's the distances between the lines here, the substrate's included, that compare with one. A shift is this line less the other, so that a positive one is a higher binding energy. Its initial-state part is the change in the depth of the shell's Kohn–Sham level without a hole, and its final-state part is the rest, which is negative where the hole is better screened. Satellites, multiplets and vibrations are left out.", "method": "Plane-wave PAW DFT in VASP 6.6.1, in r²SCAN, HSE06 and PBEsol, all on that one structure, with a cutoff of 450 eV, real-space projectors, Gaussian smearing of 0.05 eV, the Γ point, and the Coulomb kernel cut off across the vacuum. The PAW files are O, Si_GW, H, W_sv_GW, Cl_GW and C. Each energy is the difference of two self-consistent total energies, with and without the hole (ΔSCF). The hole is spherical and has no spin, and the rest of the core is frozen. The runs are spin-polarised, with the total moment held at 1 μB. The electron leaves the slab. Our own classical correction turns the thin slab, with a hole in every cell, into a thick solid with one hole. It treats the hole as a charge in a layered dielectric (after Komsa and Pasquarello, Phys. Rev. Lett. 110, 095505, 2013), whose permittivity is the slab's own answer to a field in r²SCAN. With a hole the bands' fillings are held, with few or no empty bands, so VASP's warnings of too few bands and of their order are expected. The energy is minimised until a step gains under 3 meV, or for at most 21 steps (twice, if those still gain over 30), in PBEsol from the ground state's orbitals, and then in each other functional from the last one's. That aims at the state which grows out of the ground state, though where the hole pulls an empty level down, electrons can drift into it. Charges are Bader's, from critic2, and count the hole's own. They're only a rough guide to a shift, since a hole makes its atom's basin swell, and the border between two atoms of one element moves easily. So a species' gain of Bader electrons overstates what the hole draws from the slab, most of all where its atom is bonded to the surface. A bond here is a distance within about 0.4 Å of the sum of two covalent radii.", "scale": "The calculation gives only differences, so each functional is made to match one measured line of each element, which no shift depends on: W 4f7/2 at 31.4 eV from the Fermi level in tungsten (as given by the X-Ray Data Booklet), with HSE06 made to match r²SCAN on a smaller cell of it; Cl 2p3/2 at 207.39 eV in HCl gas (as given by Beach, 1985); C 1s at 290.84 eV in CH4 gas (as given by Wang and Chong, 2025); O 1s at 539.9 eV in H2O gas (as given by Ozaki et al., 2016); Si 2p3/2 at 107.1 eV in SiH4 gas (our estimate from the 107.3 eV that Ozaki et al., 2016 give for Si 2p, which we take for the doublet's centre).", "known_errors": "Our lab check was on OH, water and small molecules on oxides, half of them on TiO₂. r²SCAN missed 14 measured shifts between two lines of one element in one sample by 0.30 eV on average, or 11% of their mean size (HSE06 by 0.31 eV and PBEsol by 0.29 eV), and by 1.1 at most, and had the right sign in 14 of the 14 of 0.2 eV or more. It missed 4 distances between lines of unlike elements by 0.34 eV on average, or 0.16% (HSE06 by 0.26 eV and PBEsol by 0.53 eV), and by 0.5 at most. That met our own marks. It had no case like this one, with such a species on this sort of substrate, so these values' errors may be larger. A transition metal's own line in a compound is less sure: r²SCAN missed 6 measured shifts of Ti, Cr, Fe and Co between gases by 0.45 eV on average, or 18% (HSE06 by 0.30 eV). The scale of W is set in a metallic crystal, and carries over to other materials less well. On such scales r²SCAN's binding energies of gases were off from measurements by -0.1 to +0.1 eV for Sn, -1.2 to -0.3 eV for Ti, -1.1 to -0.3 eV for Cr, +0.3 to +0.4 eV for Fe and +0.2 to +0.9 eV for Co (at most 0.3%), and no other element was tested. A distance between such a line and another element's has that error too, and shifts between like compounds should be surer. On the molecules by which we chose the PAW files, r²SCAN's shifts differed on average from those of all-electron PySCF, whose whole core relaxes, by 0.07 eV for W (1%; 4 molecules; 0.03 eV in the final-state part alone), 0.09 eV for Cl (3%; 7 molecules; 0.03 eV in the final-state part alone), 0.05 eV for C (1%; 10 molecules; 0.03 eV in the final-state part alone), 0.03 eV for O (2%; 8 molecules; 0.05 eV in the final-state part alone) and 0.18 eV for Si (7%; 6 molecules; 0.11 eV in the final-state part alone). In tests on a few insulators and semiconductors, a line moved by 0.03 eV on average and 0.16 at most with the holes twice as far apart, at the same coverage (21 holes, in PBEsol); by 0.03 eV on average and 0.10 at most with a thicker slab (9 holes, in PBEsol); by 0.01 eV on average and 0.08 at most with a finer k-mesh (15 holes, in PBEsol); by 0.03 eV on average and 0.13 at most with a cutoff of 600 eV and exact projectors (9 holes, in r²SCAN). Between our thin slabs of one compound, the distance of the substrate's own lines from each other varies by up to about 0.4 eV (0.7 in SrTiO₃). No shift of a surface species from a free molecule was checked against measurements, and such a one also has the error of the face's vacuum level. The lines are for this coverage, and include the field of the species in the other cells. In three PBEsol tests outside metals, a quarter of the coverage moved a line by 0.14 to 0.37 eV, or 14 to 27% of the species' change to the vacuum level. A line also depends on its structure: bonds 0.02 Å shorter moved one molecule's Hf 4f by 0.22 eV.", "substrate": {"about": "Its own lines are of a hole on one atom near the clean slab's middle, which is only 4 Å under its outermost atoms, moved by their initial-state shifts to the mean of that element's atoms there.", "binding_energy_eV": {"Si 2p3/2": {"r²SCAN": 108.64, "HSE06": 108.69, "PBEsol": 108.4}, "O 1s": {"r²SCAN": 537.97, "HSE06": 537.95, "PBEsol": 537.94}}, "electronic_permittivity_in_the_slab's_middle_in_r²SCAN": 2.2, "change_of_the_vacuum_level_from_the_clean_face's_in_r²SCAN_eV": 0.02}, "lines": [{"line": "W 4f7/2", "atom": "W1", "which_is": "W in C2H5Cl3W, bonded to C and 3 Cl, and to O of the surface", "atoms_like_it_with_itself": 1, "bond_lengths_ang": {"C": [2.09], "Cl": [2.28, 2.34, 2.36], "surface O": [1.84]}, "height_over_the_clean_face's_outermost_heavy_atom_ang": 1.4, "doubt": "The atom has a moment, so its measured line is split by the hole's spin, and this is only about the mean of those parts.", "binding_energy_eV": {"r²SCAN": 40.74, "HSE06": 41.01, "PBEsol": 40.28}, "shifts": [{"from": "free WF6's W bonded to 6 F", "eV": {"r²SCAN": -5.14, "HSE06": -5.43, "PBEsol": -4.9}, "initial-state_part_in_r²SCAN_eV": -3.26, "final-state_part_in_r²SCAN_eV": -1.88}], "in_r²SCAN": {"bader_charge_without_and_with_the_hole_e": [2.29, 2.05], "species'_gain_of_bader_electrons_with_the_hole": 0.33, "moment_without_and_with_the_hole_muB": [0.86, 0.77], "correction_for_the_hole's_images_already_included_eV": 2.19}}, {"line": "Cl 2p3/2", "atom": "Cl2", "which_is": "Cl in C2H5Cl3W, bonded to W", "atoms_like_it_with_itself": 3, "bond_lengths_ang": {"W": [2.34]}, "hydrogen_bonds": ["accepted from O, 2.09 Å from the H"], "height_over_the_clean_face's_outermost_heavy_atom_ang": 1.8, "binding_energy_eV": {"r²SCAN": 204.78, "HSE06": 204.82, "PBEsol": 204.79}, "shifts": [{"from": "free HCl's Cl bonded to H", "eV": {"r²SCAN": -2.61, "HSE06": -2.57, "PBEsol": -2.6}, "initial-state_part_in_r²SCAN_eV": -0.21, "final-state_part_in_r²SCAN_eV": -2.4}], "in_r²SCAN": {"bader_charge_without_and_with_the_hole_e": [-0.55, 0.08], "species'_gain_of_bader_electrons_with_the_hole": 0.16, "range_of_the_like_atoms'_initial-state_shifts_from_this_one_eV": [-0.15, 0.31], "correction_for_the_hole's_images_already_included_eV": 2.2}}, {"line": "C 1s", "atom": "C3", "which_is": "C in C2H5Cl3W, bonded to 2 H, C and W", "atoms_like_it_with_itself": 1, "bond_lengths_ang": {"H": [1.09, 1.1], "C": [1.53], "W": [2.09]}, "height_over_the_clean_face's_outermost_heavy_atom_ang": 2.6, "binding_energy_eV": {"r²SCAN": 289.8, "HSE06": 289.9, "PBEsol": 289.81}, "shifts": [{"from": "free BEt3's C bonded to 2 H, C and B", "eV": {"r²SCAN": 0.04, "HSE06": 0.1, "PBEsol": -0.04}, "initial-state_part_in_r²SCAN_eV": 1.34, "final-state_part_in_r²SCAN_eV": -1.3}], "in_r²SCAN": {"bader_charge_without_and_with_the_hole_e": [-0.34, -1.15], "species'_gain_of_bader_electrons_with_the_hole": 0.16, "correction_for_the_hole's_images_already_included_eV": 2.26}}, {"line": "C 1s", "atom": "C4", "which_is": "C in C2H5Cl3W, bonded to 3 H and C", "atoms_like_it_with_itself": 1, "bond_lengths_ang": {"H": [1.09, 1.09, 1.09], "C": [1.53]}, "height_over_the_clean_face's_outermost_heavy_atom_ang": 1.8, "binding_energy_eV": {"r²SCAN": 290.26, "HSE06": 290.29, "PBEsol": 290.19}, "shifts": [{"from": "free BEt3's C bonded to 3 H and C", "eV": {"r²SCAN": -0.06, "HSE06": -0.05, "PBEsol": -0.16}, "initial-state_part_in_r²SCAN_eV": 0.84, "final-state_part_in_r²SCAN_eV": -0.9}], "in_r²SCAN": {"bader_charge_without_and_with_the_hole_e": [0.08, -1.06], "species'_gain_of_bader_electrons_with_the_hole": 0.09, "correction_for_the_hole's_images_already_included_eV": 2.23}}, {"line": "O 1s", "atom": "O5", "which_is": "surface O bonded to Si, and to W of the species", "atoms_like_it_with_itself": 1, "bond_lengths_ang": {"Si": [1.66], "species W": [1.84]}, "height_over_the_clean_face's_outermost_heavy_atom_ang": -0.3, "binding_energy_eV": {"r²SCAN": 538.03, "HSE06": 538.03, "PBEsol": 538.05}, "shifts": [{"from": "the substrate's own line", "eV": {"r²SCAN": 0.06, "HSE06": 0.08, "PBEsol": 0.11}, "initial-state_part_in_r²SCAN_eV": 1.18, "final-state_part_in_r²SCAN_eV": -1.12}], "in_r²SCAN": {"bader_charge_without_and_with_the_hole_e": [-1.29, -0.8], "correction_for_the_hole's_images_already_included_eV": 2.12}}], "agreement_of_the_functionals": {"shifts_whose_sign_they_agree_on": 2, "shifts_whose_sign_they_disagree_on": 0, "other_shifts_within_0.1_eV_of_zero_in_one_or_more": 3, "their_mean_span": "0.17 eV, or 11% of the shifts' mean size"}, "clean_face's_top_atoms'_binding_energies_in_r²SCAN_eV": ["O bonded to H and Si, 0.3 Å deep: 538.52", "O bonded to 2 Si, 1.3 Å deep: 538.13", "O bonded to 2 Si, 1.9 Å deep: 538.04", "O bonded to 2 Si, 2.9 Å deep: 537.98"], "structure": {"about": "In Å, with z along the outward normal. The atoms with lines are numbered, and the rest of the species and the slab's nearest atoms follow.", "cell_ang": [[12.857, 0.0, 0.0], [-2.052, 12.692, 0.0], [0.0, 0.0, 22.0]], "atoms": ["W1 0.00 0.00 0.00", "Cl2 0.22 2.30 0.39", "C3 -1.70 -0.11 1.22", "C4 -2.99 -0.32 0.42", "O5 -0.78 0.19 -1.65", "Cl -0.13 -2.35 -0.23", "Cl 1.68 -0.36 1.50", "H -2.95 -1.22 -0.19", "H -3.84 -0.41 1.10", "H -3.19 0.53 -0.24", "H -1.54 -0.97 1.89", "H -1.76 0.80 1.82", "Si -1.20 -0.34 -3.17", "H -1.07 3.42 -0.80", "H 1.90 -2.80 -1.10", "O -0.40 -1.70 -3.40", "O -0.75 0.82 -4.20", "O -2.77 -0.65 -3.30", "O 2.26 0.52 -1.40", "H 2.87 -0.19 -1.17", "O -1.68 3.95 -1.35", "O 2.64 -2.75 -1.72", "O 1.25 2.18 -3.11", "O -1.58 -4.03 -2.71", "O -4.09 1.55 -3.29", "H -3.76 3.62 -1.39", "Si 0.07 2.22 -4.22", "O -5.30 -0.76 -2.68", "Si -4.23 -0.03 -3.62"]}, "run_times": ["the ground state of a slab in VASP, in PBEsol and then r²SCAN and then HSE06, with its answer to a field (122 atoms): 2,843 s on 16 vCPUs (AMD EPYC).", "a core hole of a slab in VASP, in PBEsol and then r²SCAN and then HSE06, 5 runs (122 atoms): 1,404 to 1,859 s each on 16 vCPUs (AMD EPYC)."]}